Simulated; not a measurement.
{"formula": "Er3Al5O12", "space_group": "Ia-3d", "property": "sound speeds, the Debye temperature, and rough estimates of the thermal conductivity", "method": {"name": "Christoffel's equation for sound, starting from the crystal as relaxed in revPBE+D3", "program": "dft", "run_in": "revPBE+D3", "by_quantity": ["Debye temperature, longitudinal speed of sound, transverse speed of sound: revPBE+D3, from the elastic constants"], "in_general": "The elastic constants, from strained cells in the ground state's own method, give the speeds and the Debye temperature. Cahill's model gives the conductivity of a glass, and Slack's formula a rough one for the crystal, with no scattering calculated and the anharmonicity guessed from Poisson's ratio. In our test on 51 measured crystals, with r²SCAN's elastic constants, Slack's was typically off by a factor of 2.6, either way. The ground state's own program gives the stresses. Our own scripts fit the elastic constants to them, and apply the published formulas.", "caveats": ["Our PAW files hold the 4f electrons of Er in the core, as those of a trivalent ion, so its 4f moments and levels are left out unless a method treats that shell by name."]}, "structure": {"cell": {"a": 11.97}, "sites": [["Er", "24c", 0.125, 0, 0.25], ["Al", "16a", 0, 0, 0], ["Al", "24d", 0.375, 0, 0.25], ["O", "96h", 0.0301, 0.0524, 0.6492]], "relaxed_in": "revPBE+D3", "starting_structure": "a measured one from the Crystallography Open Database"}, "values": {"longitudinal_sound_speed_of_a_polycrystal_in_km/s": 7.11, "shear_sound_speed_of_a_polycrystal_in_km/s": 4.11, "Debye_mean_of_the_sound_speeds_in_km/s": 4.56, "highest_sound_speed_in_any_direction_in_km/s": 7.13, "lowest_sound_speed_in_any_direction_in_km/s": 4.06, "acoustic_impedance_of_a_polycrystal_in_MRayl": 45.6, "Debye_temperature_from_the_elastic_constants_in_K": 616, "least_lattice_thermal_conductivity_at_300_K_by_Cahill's_model_in_W/(m_K)": 1.38, "lattice_thermal_conductivity_at_300_K_by_Slack's_formula_in_W/(m_K)": 5.5}, "notes_on_the_results": {"notes": ["Sound, from the elastic constants by the DFT code's revPBE+D3: in a polycrystal 7.11 km/s lengthwise and 4.11 in shear, from a bulk modulus of 180 GPa, a shear modulus of 108 GPa and a density of 6.42 g/cm³. Its acoustic impedance is 45.6 MRayl.", "The three waves' speeds in km/s are 7.07, 4.14 and 4.14 along a. Over all directions they range from 4.06 to 7.13.", "Debye temperature: 616 K, from a mean speed of 4.56 km/s, which is over the single crystal's directions and weights the slowest waves most.", "Cahill's model gives 1.38 W/(m K) at 300 K for the conductivity that its lattice would have as a glass, which is roughly the least that it could have.", "Slack's formula gives 5.5 W/(m K) at 300 K, for 80 atoms in the primitive cell and a Grüneisen parameter of 1.50, which is only guessed from Poisson's ratio, 0.25. No scattering of phonons was calculated."]}, "run_times": {"this_calculation": ["revPBE+D3 relaxation in a fixed cell for the elastic constants, 2 runs (80 atoms, 3×3×3 k-mesh, 6 steps): 1.7 to 1.8 min each on 16 vCPUs (AMD EPYC)."]}}